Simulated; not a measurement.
{"subject": "Diffusion of one Al adatom on monolayer h-BN under 3% of biaxial tension", "series": ["Adatoms on monolayer h-BN under 3% of biaxial tension, in which the adatom changes", "Al adatoms on monolayer h-BN, under strain, in which the biaxial strain changes"], "substrate": "The cell has B₂₅N₂₅ and one adatom, in 12.87 × 12.87 Å at 60°, and is 15.5 Å high. The sheet is free-standing, with no atom held, and its unstrained r²SCAN+rVV10 lattice constant is 2.499 Å. The clean slab was relaxed in each semilocal method, also from one random shake, which found nothing lower by over 0.02 eV.", "method": {"r²SCAN+rVV10": "Plane-wave PAW in the DFT code, with a cutoff of 510 eV (the middle of a smooth one), 2 × 2 k-points centred on Γ, Gaussian smearing of 0.01 eV extrapolated to zero, and a dipole correction. Spin is collinear, with a free moment. Each site and saddle is converged to 0.03 eV/Å on DFT's own forces, and each saddle's DFT curvature along its path is negative or nearly zero, unless a doubt says otherwise. Forces had an SCF tolerance of 1e-6 eV an atom, which is looser than the default. Each energy had the default, and the program's search for lower electronic states.", "rev-vdW-DF2": "Converged in the same way at its own lattice constant (+0.4%), with a cutoff of 510 eV. Its points began at r²SCAN+rVV10's, and it had no search of its own for other sites or paths.", "PBEsol": "Converged in the same way at its own lattice constant (+0.2%), with a cutoff of 510 eV. Its points began at r²SCAN+rVV10's, and it had no search of its own for other sites or paths.", "HSE06+D3(BJ)": "Single points on r²SCAN+rVV10's structures, at 510 eV, with the search for lower electronic states. D3 has its published weights, under which its coefficients can jump along a path, so the barriers are HSE06's without it. Only each route's highest saddle was repeated.", "search": "The learned potential PET-MAD-S v1.6.0, corrected to this case's 54 r²SCAN+rVV10 points, proposed the structures. From 6 unlike places it found 1 site and traced 2 paths between sites. Exchange with the surface's atoms isn't covered. Every energy here is DFT's, but which sites a saddle joins, and the stability of each point in other directions, rest on that corrected potential.", "left_out": "The energies have no zero-point or thermal part, and no spin–orbit coupling. The cell is neutral, and the surface has no defects but those named."}, "known_errors": ["Against 87 measured barriers on flat faces, mostly of metals, r²SCAN+rVV10's median error is 26% (0.08 eV), more often too high than too low, which misses our mark of 20%. Between cases that share an adatom or a substrate and differ by over 0.1 eV, it has the right order in 169 of 186 pairs, with a mean error of 47% of the mean difference. The measurements have errors too, and those of different laboratories sometimes differ severalfold. Only 9 of them aren't on metals (Ge(001), Si(001), TiO2(110), graphene), and there the median error is 31% (0.09 eV), or 26% in PBEsol.", "Against 26 measured adsorption energies of metal atoms, nearly all on metals, r²SCAN+rVV10's median error is 26% (0.53 eV; always guessing the measured median gives 15%), and it binds too strongly in 21. That misses our mark of 10%.", "A harder search from other starts, begun on another potential, was made for 10 random cases of this sort. It changed 1 of 8 barriers by over 0.03 eV (+0.03 eV), and 1 more had a value in only one of the searches. Rearranged structures are only met by chance, and it met one over 0.1 eV below the usual search's lowest in none of those cases. In one its lowest site was 0.4 eV (15%) higher.", "In 5 random cases on sheets, a wider cell changed barriers by a mean of 0.01 eV (2% of their mean size) and at most 0.02 eV, and adsorption energies by a mean of 0.03 eV (1% of their mean size) and at most 0.08 eV. In 1 case the larger cell gave no barrier."], "meanings": "An adsorption energy is from the clean slab and the free atom, and is negative where the atom binds. A barrier for hopping is the highest saddle on the lowest route that was found from the adatom's lowest site to a copy of it, less that site's energy. A structure counts as rearranged, and not as a site, if an atom of the slab has left its place, or if the adatom lies over 2 Å below where it would touch the slab from above (by covalent radii).", "energies_eV": {"barrier for hopping, in the easiest direction": {"r²SCAN+rVV10": 0.074, "rev-vdW-DF2": 0.062, "PBEsol": 0.075, "HSE06": 0.029}, "adsorption energy": {"r²SCAN+rVV10": -0.356, "rev-vdW-DF2": -0.386, "PBEsol": -0.474, "HSE06+D3(BJ)": -0.44}}, "agreement_between_methods": ["The barrier for hopping spans 0.046 eV among these 4 methods, or 77% of their mean size.", "The adsorption energy spans 0.118 eV among these 4 methods, or 29% of their mean size.", "They agree on the sign of each energy that more than one of them gives."], "rates_per_second": {"about": "At 25, 100, 250 and 400 °C, for crossing one copy of that saddle from the site that its barrier counts from, by transition-state theory with no tunnelling or recrossing. Every method takes r²SCAN+rVV10's prefactors, which treat the adatom alone, on a held slab, as a quantum harmonic oscillator. The prefactors haven't been checked against measurements, and an error of 0.1 eV in a barrier changes a rate 49-fold at 25 °C and 5.6-fold at 400 °C.", "hopping, in the easiest direction": {"prefactor": "4.4e12, 4.4e12, 4.3e12, 4.3e12 (from vibrations of 2.0, 2.5 and 3.7 THz at the site, and 2.1 and 2.1 THz across the saddle)", "note": "The barrier is under 3 kT from 25 °C in r²SCAN+rVV10, rev-vdW-DF2, PBEsol and HSE06. The motion is then no longer by separate hops, and the rate is only a scale.", "r²SCAN+rVV10": "2.5e11, 4.4e11, 8.4e11, 1.2e12", "rev-vdW-DF2": "3.9e11, 6.3e11, 1.1e12, 1.5e12", "PBEsol": "2.4e11, 4.2e11, 8.2e11, 1.2e12", "HSE06": "1.4e12, 1.8e12, 2.3e12, 2.6e12", "fastest_over_slowest": "6, 4.2, 2.8, 2.2"}}, "routes_in_r²SCAN+rVV10": {"barrier for hopping, in the easiest direction": "Routes of this height span the whole plane. On the corrected potential one of them has 2 moves, of 0.8 and 1.8 Å, and advances by (1.3, -2.2) Å."}, "sites_and_saddles_in_r²SCAN+rVV10": {"lowest site": {"place": "0.4 Å from the site above N", "nearest_neighbours_A": "1 N at 2.40, 1 B at 2.67, 1 B at 2.79", "height_over_the_clean_slab's_outermost_atom_A": 2.45, "most_displaced_atom_of_the_slab": "B, by 0.10 Å", "adatom's_Bader_charge_e": 0.29, "adatom's_Hirshfeld_moment_muB": 0.57, "cell's_moment_muB": 1.0, "highest_filled_and_lowest_empty_level_at_the_sampled_k_points_from_the_vacuum_eV": {"r²SCAN+rVV10": [-3.33, -2.49], "HSE06+D3(BJ)": [-3.47, -2.24]}, "atoms_around_the_adatom_A": "Al 0.00 0.00 0.00; N -0.09 0.42 -2.37; B 1.23 -0.33 -2.35; B -1.40 -0.33 -2.40; B -0.09 1.92 -2.43; N 1.20 -1.82 -2.44; N -1.38 -1.82 -2.43; N 2.50 0.42 -2.46; B -0.08 -2.56 -2.44; N -2.67 0.42 -2.47; N 1.20 2.65 -2.44; N -1.37 2.65 -2.45; B 2.50 1.90 -2.45; B -2.67 1.90 -2.46"}, "saddle of the hop": {"energy_over_the_lowest_site_eV": 0.074, "place": "0.6 Å from a hexagon's centre", "nearest_neighbours_A": "1 B at 2.94, 2 N at 3.08, 2 B at 3.40", "height_over_the_clean_slab's_outermost_atom_A": 2.82, "most_displaced_atom_of_the_slab": "N, by 0.04 Å", "adatom's_Bader_charge_e": 0.08, "adatom's_Hirshfeld_moment_muB": 0.79, "cell's_moment_muB": 1.0, "highest_filled_and_lowest_empty_level_at_the_sampled_k_points_from_the_vacuum_eV": {"r²SCAN+rVV10": [-3.2, -2.33], "HSE06+D3(BJ)": [-3.34, -2.09]}, "adatom's_rough_share_of_the_motion_along_the_path": 0.97, "atoms_around_the_adatom_A": "Al 0.00 0.00 0.00; B 0.75 0.43 -2.81; N 0.73 -1.06 -2.79; N -0.55 1.17 -2.79; B -0.56 -1.81 -2.82; B -1.85 0.42 -2.82; N -1.84 -1.06 -2.86; N 2.03 1.17 -2.86; B 2.03 -1.80 -2.81; B -0.55 2.66 -2.81"}}, "clean_surface": {"band_edges_on_a_Γ_centred_3x3_mesh_from_the_vacuum_eV": {"r²SCAN+rVV10": [-6.15, -1.03], "HSE06+D3(BJ)": [-6.68, -0.94]}, "the_same_at_the_k_points_of_the_adatom's_runs,_which_can_miss_the_edges": {"r²SCAN+rVV10": [-6.32, -0.93], "HSE06+D3(BJ)": [-6.86, -0.94]}}, "free_atom": {"moment_muB": {"r²SCAN+rVV10": 1.0, "rev-vdW-DF2": 1.0, "PBEsol": 1.0, "HSE06+D3(BJ)": 1.0}}, "run_times": ["r²SCAN+rVV10 scan of a sheet's lattice constant in the DFT code (2 atoms): 7 s on 8 vCPUs (AMD EPYC).", "r²SCAN+rVV10 relaxation of a clean slab (50 atoms): 43 s on 16 vCPUs (AMD EPYC).", "search for sites and paths on the learned potential PET-MAD-S v1.6.0 (51 atoms): 85 s on 8 vCPUs (AMD EPYC).", "r²SCAN+rVV10 single points that steer the search in the DFT code, 7 runs (51 atoms): 12 to 25 s each on one H100.", "search for sites and paths on the learned potential PET-MAD-S v1.6.0, corrected to the DFT points so far, 4 runs (51 atoms): 71 to 203 s each on 8 vCPUs (AMD EPYC, Intel Xeon).", "r²SCAN+rVV10 points that settle a minimum, and its search for lower states, in the DFT code, 2 runs (51 atoms): 42 to 101 s each on one H100.", "r²SCAN+rVV10 points that settle a saddle, and its search for lower states, in the DFT code, 3 runs (51 atoms): 64 to 68 s each on one H100.", "r²SCAN+rVV10 single point of a clean slab, with the search for lower states, in the DFT code (50 atoms): 9 s on one H100.", "r²SCAN+rVV10 states of a free atom in the DFT code (1 atoms): 249 s on 8 vCPUs (AMD EPYC).", "r²SCAN+rVV10 single point of a clean slab, for its band edges, in the DFT code (50 atoms): 9 s on 32 vCPUs (Intel Xeon).", "r²SCAN+rVV10 single points for the adatom's vibrations in the DFT code, 2 runs (51 atoms): 21 to 23 s each on one H100.", "rev-vdW-DF2 scan of a sheet's lattice constant in the DFT code (2 atoms): 8 s on 8 vCPUs (AMD EPYC).", "rev-vdW-DF2 relaxation of a clean slab, 2 runs (50 atoms): 9 to 13 s each on one H100.", "rev-vdW-DF2 single point of a clean slab, with the search for lower states, in the DFT code (50 atoms): 10 s on one H100.", "rev-vdW-DF2 states of a free atom in the DFT code (1 atoms): 164 s on 8 vCPUs (AMD EPYC).", "rev-vdW-DF2 points that settle a saddle, and its search for lower states, in the DFT code, 2 runs (51 atoms): 34 to 96 s each on one H100.", "rev-vdW-DF2 points that settle a minimum, and its search for lower states, in the DFT code (51 atoms): 78 s on one H100.", "PBEsol scan of a sheet's lattice constant in the DFT code (2 atoms): 7 s on 8 vCPUs (AMD EPYC).", "PBEsol relaxation of a clean slab, 2 runs (50 atoms): 8 to 12 s each on one H100.", "PBEsol single point of a clean slab, with the search for lower states, in the DFT code (50 atoms): 9 s on one H100.", "PBEsol states of a free atom in the DFT code (1 atoms): 78 s on 8 vCPUs (AMD EPYC).", "PBEsol points that settle a saddle, and its search for lower states, in the DFT code, 2 runs (51 atoms): 75 to 86 s each on one H100.", "PBEsol points that settle a minimum, and its search for lower states, in the DFT code (51 atoms): 41 s on one H100.", "HSE06+D3(BJ) single point of a clean slab, with the search for lower states, in the DFT code (50 atoms): 18 s on one H100.", "HSE06+D3(BJ) states of a free atom in the DFT code (1 atoms): 80 s on 8 vCPUs (AMD EPYC).", "HSE06+D3(BJ) single point of a clean slab, for its band edges, in the DFT code (50 atoms): 9 s on one H100.", "HSE06+D3(BJ) single points, with the search for lower states, in the DFT code (51 atoms): 32 s on one H100."]}